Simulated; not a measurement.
{"film": "amorphous Zr₂Al₂O₇", "gas": "O₂", "method": "Plane-wave PAW DFT in VASP 6.6.1, at Γ, in fixed periodic cells with one neutral molecule or atom of the gas. The learned potential PET-MAD-S 1.6, with D3, proposed the sites and paths, and chose the optimiser's steps. It knows no spin, so it was shown N₂ in place of O₂. The search can therefore miss places where O₂ takes an electron from the film or reacts with it. Any structure here was then relaxed on r²SCAN+rVV10's own forces, with a cutoff of 400 eV and VASP's standard PAW datasets for most non-metals. Those settings also gave the vibrations, and leave multiple bonds such as N₂'s about 1% too long. Energies are single points at those structures, with more accurate datasets and a cutoff of 600 eV, in r²SCAN+rVV10, rev-vdW-DF2, PBE0-D3(BJ) and r²SCAN. The last lacks long-range dispersion, and any of them may prefer another site or path than the first's. O₂ is held in its triplet. Energies have no zero-point or thermal term, unless they say so.", "cells": "The film is modelled by 6 periodic cells, with no surface, which were chosen from 8 for a low energy and a wide gap. First the learned potential PET-MAD-S 1.6 quenched them from the melt at a median of about 60 K/ps, with springs to keep hot anions from pairing. r²SCAN, in an earlier build of our DFT code, then aged each by keeping whichever of over 100 local disturbances lowered it, and r²SCAN+rVV10 relaxed it to zero stress. This case tried 5 of them, with their atoms relaxed again in VASP.", "check_against_measurements": "This case has no verdict of its own. r²SCAN+rVV10's medians, with zero-point energy, were compared with measurements by marks that were set beforehand. For He, Ne, H₂, O₂, Ar and N₂ in plain, melt-quenched amorphous SiO₂ they're 0.07 eV from silica glass's heats of solution on average, and five bind too strongly. That passes the mark of 0.1 eV, but is 64% of their mean size, so it shows little more than that they're small. SiO₂ of ordinary density that was built by bond switching does the same.", "known_errors": "These are in r²SCAN+rVV10, with percentages of the values' mean size. A case's cells scatter by 0.12 eV (33%) on average, as a standard deviation, so a median of five is itself rough. In cells of 22 films, nearly all of light elements, eight k-points, relaxing at the final settings, or single points in a second code (our DFT code) each moved the value by at most 0.006 eV (under 2%) on average, as did eight copies of the cell with one molecule, in the learned potential. A harder search from another seed found a site more than 0.05 eV lower in 1 of 30 cells, by 0.38 eV (57% of that one).", "film_alone": {"atoms_in_a_cell": {"Al": 20, "O": 70, "Zr": 20}, "density_g_per_cm3": 4.66, "median_gap_at_Γ_eV": {"r²SCAN+rVV10": 3.95, "rev-vdW-DF2": 3.5, "PBE0-D3(BJ)": 5.84, "r²SCAN": 3.97}}, "definitions": "A cell's energy of solution is that of moving one molecule or atom from the vacuum to the lowest site found in that cell, and is negative where it binds. The gas has to stay whole, with no new covalent bond, though it may bind to a metal's ion, and H₂O, NH₃, HF and H₂ to any cation. The potential relaxed it from dozens of starts in each cell, and r²SCAN+rVV10 from the lowest few of those. A real film also has rare sites that cells so small lack, which could hold the first of a gas more tightly. The gas's vibrations are harmonic, with the film held. One whose force constant is negative or under 0.05 eV/Å² is listed as soft, and is raised to that wherever it's used. The film's strain energy is that of its atoms as they stand, with the gas taken away, minus the relaxed film's. Two of the film's atoms count as bonded up to 0.33 Å beyond their covalent radii's sum, but not a metal to a metal, Si or Ge, nor two cations that only share an edge. A bond is listed as broken or made only if their distance also changes by more than 0.5 Å.", "cells_with_a_value": 5, "doubts": ["Some of these results are doubtful; see the notes after them."], "free_gas_in_r²SCAN+rVV10": {"bonds_Å": [1.224], "wavenumbers_per_cm": [1640]}, "median_energy_of_solution_eV": {"r²SCAN+rVV10": 0.77, "rev-vdW-DF2": 0.88, "PBE0-D3(BJ)": 1.27, "r²SCAN": 1.14}, "methods_with_dispersion_agree": {"on_the_sign": true, "spread_eV": 0.5, "as_a_percent_of_r²SCAN+rVV10's": 65}, "r²SCAN+rVV10's_median_with_the_gas's_zero-point_energy_eV": 0.82, "by_cell": {"cell 1": {"energy_above_the_free_gas_eV": {"r²SCAN+rVV10": 1.52, "rev-vdW-DF2": 1.51, "PBE0-D3(BJ)": 2.14, "r²SCAN": 1.89}, "r²SCAN+rVV10": {"zero-point_energy_above_the_free_gas's_eV": 0.06, "gas's_wavenumbers_per_cm": [180, 220, 250, 360, 440, 1130], "gas's_bonds_Å": [1.312], "nearest_contacts_Å": "O···O 2.21, O···Zr 2.33, O···Zr 2.35, O···O 2.44, O···O 2.47, O···Al 2.52", "gas's_Bader_charge": -0.58, "gas's_share_of_its_free_spin": 0.67, "from_its_centre_to_the_untouched_film's_nearest_atom_Å": 1.71, "film's_largest_move_Å": "O 0.67", "film's_strain_energy_eV": 0.92, "film's_bonds_changed": "none", "gas's_atoms_from_its_centre_Å": "O 0.14 -0.62 -0.17; O -0.14 0.62 0.17", "film's_atoms_within_4_Å_of_that_centre": "Zr -1.39 -0.56 1.74; O 1.92 1.37 -0.09; O -2.38 -0.39 -0.04; O 0.60 0.05 -2.47; O 0.48 -0.61 2.46; Zr 2.25 -0.45 -1.19; Zr 2.04 0.80 1.99; O 2.69 -0.91 0.83; Al -2.37 -0.37 -1.81; Al 0.89 2.90 -0.10; O 1.04 -2.98 0.45; O 0.87 2.53 1.77; O -1.35 -1.80 -2.32; O -2.36 1.28 1.88; O -1.77 1.04 -2.68; Al -0.03 1.58 -3.02; O 1.48 -2.19 -2.21; O 0.72 2.83 -1.91; O -1.74 -2.53 1.66; O -0.87 3.40 0.32; Al 0.13 -1.40 -3.36; Zr 0.00 -3.52 -1.27; O 2.99 0.98 -2.41"}}, "cell 2": {"energy_above_the_free_gas_eV": {"r²SCAN+rVV10": 1.55, "rev-vdW-DF2": 1.72, "PBE0-D3(BJ)": 1.8, "r²SCAN": 1.89}, "r²SCAN+rVV10": {"zero-point_energy_above_the_free_gas's_eV": 0.07, "gas's_wavenumbers_per_cm": [160, 210, 260, 310, 350, 1480], "gas's_bonds_Å": [1.236], "nearest_contacts_Å": "O···Al 2.00, O···O 2.33, O···Al 2.39, O···O 2.41, O···O 2.42, O···O 2.43", "gas's_Bader_charge": -0.26, "gas's_share_of_its_free_spin": 0.88, "from_its_centre_to_the_untouched_film's_nearest_atom_Å": 0.97, "film's_largest_move_Å": "Al 1.92", "film's_strain_energy_eV": 0.64, "part_of_that_which_stays_once_the_film_is_relaxed_without_the_gas_eV": 0.13, "film's_bonds_changed": {"broken": {"Al–O": 3, "Zr–O": 4}, "made": {"Al–O": 4, "Zr–O": 3}}, "gas's_atoms_from_its_centre_Å": "O 0.41 0.01 -0.46; O -0.41 -0.01 0.46", "film's_atoms_within_4_Å_of_that_centre": "Al 2.29 -0.64 -0.25; O 1.79 -0.79 1.50; O -0.67 -2.26 -0.80; Al -2.06 -1.15 -0.85; O 0.33 2.43 -0.61; O -1.85 0.27 -1.84; O -0.16 1.32 2.36; O -2.68 -0.79 0.71; O 2.54 0.65 -1.41; O 2.07 -1.91 -1.52; O -0.79 -1.36 2.79; Zr -0.60 2.98 1.16; O -2.14 2.46 -0.03; Al 1.76 2.29 -1.64; Zr -1.35 2.34 -1.97; Al 0.48 -2.53 -2.20; O 0.62 1.70 -2.96; O 2.78 1.44 1.51; Zr 1.01 -2.32 2.46; O -0.48 -1.43 -3.31; Al -1.33 0.32 3.42; O 1.94 -3.27 0.81"}}, "cell 3": {"energy_above_the_free_gas_eV": {"r²SCAN+rVV10": 0.74, "rev-vdW-DF2": 0.88, "PBE0-D3(BJ)": 1.1, "r²SCAN": 1.09}, "r²SCAN+rVV10": {"zero-point_energy_above_the_free_gas's_eV": 0.06, "gas's_wavenumbers_per_cm": [120, 210, 230, 260, 290, 1500], "gas's_bonds_Å": [1.233], "nearest_contacts_Å": "O···Al 2.24, O···O 2.30, O···O 2.48, O···O 2.50, O···Zr 2.54, O···O 2.55", "gas's_Bader_charge": -0.23, "gas's_share_of_its_free_spin": 0.89, "from_its_centre_to_the_untouched_film's_nearest_atom_Å": 2.56, "film's_largest_move_Å": "O 0.13", "film's_strain_energy_eV": 0.19, "film's_bonds_changed": "none", "gas's_atoms_from_its_centre_Å": "O -0.49 0.33 -0.16; O 0.49 -0.33 0.16", "film's_atoms_within_4_Å_of_that_centre": "Al -2.38 -0.54 -0.99; O -1.12 -1.73 -1.64; O 0.34 -2.50 0.94; O 1.87 1.84 0.64; O 1.53 0.73 -2.11; O -1.45 0.74 2.17; Zr 2.88 0.27 -0.45; O -2.41 -1.66 0.57; O -1.05 2.74 -0.55; Al 0.59 2.92 0.15; O -1.75 0.51 -2.37; O 2.65 -1.00 1.19; Al -2.38 -0.78 2.07; Zr 0.00 -0.31 -3.27; O -3.19 0.83 -0.06; Zr -2.25 2.33 1.05; O 2.88 -1.62 -1.34; Zr -0.97 -3.42 -0.37; O 1.20 0.47 3.47; Zr 2.30 -2.90 0.19; Al -0.52 0.56 3.72; O -1.26 -1.49 3.26; O -0.11 3.47 1.69; O 0.98 -3.57 -1.27; Al 2.50 -0.81 2.97"}}, "cell 4": {"energy_above_the_free_gas_eV": {"r²SCAN+rVV10": 0.77, "rev-vdW-DF2": 0.8, "PBE0-D3(BJ)": 1.27, "r²SCAN": 1.14}, "r²SCAN+rVV10": {"zero-point_energy_above_the_free_gas's_eV": 0.05, "gas's_wavenumbers_per_cm": [160, 170, 240, 250, 290, 1390], "gas's_bonds_Å": [1.255], "nearest_contacts_Å": "O···O 2.29, O···O 2.49, O···Zr 2.58, O···O 2.63, O···O 2.66, O···Zr 2.69", "gas's_Bader_charge": -0.26, "gas's_share_of_its_free_spin": 0.87, "from_its_centre_to_the_untouched_film's_nearest_atom_Å": 2.23, "film's_largest_move_Å": "Al 1.31", "film's_strain_energy_eV": 0.71, "part_of_that_which_stays_once_the_film_is_relaxed_without_the_gas_eV": 0.12, "film's_bonds_changed": {"broken": {"Al–O": 1, "Zr–O": 3}, "made": {"Al–O": 2, "Zr–O": 2}}, "gas's_atoms_from_its_centre_Å": "O 0.49 0.33 -0.22; O -0.49 -0.33 0.22", "film's_atoms_within_4_Å_of_that_centre": "O -0.17 -1.29 2.27; O 0.29 -2.16 -1.55; O -0.31 2.66 0.11; O -1.08 0.11 -2.50; Zr -0.81 2.09 -1.79; Al 0.56 -0.66 -2.79; O -1.98 0.55 2.19; O 2.77 -0.87 0.77; Zr 2.59 1.13 1.05; O -2.51 1.61 -0.52; O 1.41 1.13 2.52; O 2.27 -0.68 -2.01; Zr 2.01 -2.50 -0.51; O 1.02 1.19 -2.87; O -2.49 -2.09 0.76; O 2.58 2.07 -0.77; Al -2.00 -1.42 2.40; Zr -1.95 2.46 1.38; Zr -0.28 0.67 3.58; Al 2.70 1.17 -2.28; O -2.58 -2.06 -1.79; Al -1.16 -3.08 -1.91; Al -2.59 -0.66 -2.84"}}, "cell 5": {"energy_above_the_free_gas_eV": {"r²SCAN+rVV10": 0.58, "rev-vdW-DF2": 0.69, "PBE0-D3(BJ)": 0.98, "r²SCAN": 0.94}, "r²SCAN+rVV10": {"zero-point_energy_above_the_free_gas's_eV": 0.05, "gas's_wavenumbers_per_cm": [130, 160, 200, 220, 250, 1480], "gas's_bonds_Å": [1.234], "nearest_contacts_Å": "O···O 2.46, O···O 2.63, O···O 2.64, O···Zr 2.70, O···O 2.71, O···Zr 2.74", "gas's_Bader_charge": -0.2, "gas's_share_of_its_free_spin": 0.89, "from_its_centre_to_the_untouched_film's_nearest_atom_Å": 1.73, "film's_largest_move_Å": "O 0.93", "film's_strain_energy_eV": 0.51, "film's_bonds_changed": {"broken": {"Al–O": 1}, "made": {"Al–O": 1}}, "gas's_atoms_from_its_centre_Å": "O -0.17 0.43 0.41; O 0.17 -0.43 -0.41", "film's_atoms_within_4_Å_of_that_centre": "O -0.45 0.96 -2.34; O -0.90 -1.88 1.51; O 2.23 -0.45 1.21; O -2.80 0.11 -0.81; Zr -1.61 -0.63 -2.49; Zr 1.66 0.03 -2.62; O -0.92 3.07 -0.26; O 3.00 0.49 -1.05; Zr -2.21 -0.57 2.36; O 0.17 2.34 2.29; Zr 2.07 1.66 1.93; Zr -2.64 2.00 -0.28; O -2.13 -2.31 -1.11; O -2.53 1.41 1.68; O 2.19 -1.86 -1.84; O 1.61 3.00 0.36; O 1.22 -3.28 0.12; O 0.12 -1.50 -3.18; Zr -0.87 -3.50 0.28; Zr 3.33 -1.44 -0.27; O 1.73 2.23 -2.57; Al 0.09 3.80 1.12"}}}, "notes_on_the_results": {"doubts": ["At cell 1's lowest site, the gas has taken 0.6 of an electron, so it's partly an ion, which semilocal functionals tend to favour.", "At cell 1's lowest site, some of the gas's spin has passed to the film."]}, "run_times": ["r²SCAN+rVV10 relaxation and vibrations of the free gas, in VASP (2 atoms): 442 s on 16 vCPUs (AMD EPYC).", "single points in r²SCAN+rVV10, then rev-vdW-DF2, then r²SCAN, then PBE0-D3(BJ), in VASP, 14 runs (2 to 112 atoms): 340 to 8,078 s each on 16 vCPUs (AMD EPYC, Intel Xeon).", "r²SCAN+rVV10 relaxation of the film alone, in VASP, 12 runs (110 atoms): 166 to 1,390 s each on 16 vCPUs (AMD EPYC, Intel Xeon).", "the search for sites and paths with the learned potential PET-MAD-S 1.6, 5 runs (112 atoms): 2,734 to 10,595 s each on 16 vCPUs (AMD EPYC, Intel Xeon).", "r²SCAN+rVV10 relaxation of the gas at a site, in VASP, 12 runs (112 atoms): 570 to 1,658 s each on 16 vCPUs (AMD EPYC, Intel Xeon).", "r²SCAN+rVV10 search for the saddle at a top, in VASP, 45 runs (112 atoms): 839 to 21,804 s each on 16 vCPUs (AMD EPYC, Intel Xeon).", "single points in r²SCAN+rVV10, in VASP, 8 runs (110 atoms): 317 to 645 s each on 16 vCPUs (AMD EPYC, Intel Xeon).", "r²SCAN+rVV10 vibrations of the gas in the held film, in VASP, 8 runs (112 atoms): 1,369 to 3,105 s each on 16 vCPUs (AMD EPYC).", "r²SCAN+rVV10 relaxations from both sides of the highest top, in VASP, 3 runs (112 atoms): 4,385 to 4,663 s each on 16 vCPUs (AMD EPYC, Intel Xeon)."]}